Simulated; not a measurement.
{"formula": "Si3N4", "space_group": "P31c", "property": "a dopant's or impurity's charge states, levels and formation energy", "of": {"defect": "interstitial Fe"}, "series": ["Guests between the atoms in Si3N4 (P31c)", "Fe between the atoms in different crystals"], "results": {"r²SCAN": {"method": {"name": "r²SCAN supercell at one k-point, searched from several starting structures in PBEsol, corrected for its size, and set against HSE06's band edges, with the energies of the states that are stable or nearly so from a larger supercell of 168 atoms", "program": "VASP 6.6.1 for the supercells and the alignment of the band edges, and our DFT code for the host's permittivities, gap in HSE06 and competing phases, with our own scripts for the search, the relaxations and the size correction", "known_error": "As it's run here, against 10 measured levels of interstitials (all in Si or Ge), this method was 0.08 eV off on average, or 7% of the gap (18% at worst), where guessing mid-gap is 27% off. Any that it didn't find in the gap (2) count as at its edge. That passed our mark. The tests of the method as it's run here weren't blind: the calculation, and our rules for which values count, were refined after results on those cases had been seen, though nothing was fitted to them. Formation energies were checked only for 8 interstitial 3d metals in Si, and were 0.43 eV (16%) from measured ones on average, and mostly too low.", "formation_energies": "They are VASP's, all lowered by 0.02 eV, which is our DFT code's difference from it on single points at a charge of +1, each with its own elements. That is because VASP's PAW files here are lighter."}, "values": {"host_band_gap_in_HSE06_eV": 6.13, "stable_charges": [2, 1, 0, -2, -3, -4], "further_charges_may_be_stable": true, "transition_levels": [{"charges": "+2/+1", "above_valence_band_eV": 1.8, "below_conduction_band_eV": 4.33}, {"charges": "+1/0", "above_valence_band_eV": 4.71, "below_conduction_band_eV": 1.42}, {"charges": "0/-2", "above_valence_band_eV": 4.81, "below_conduction_band_eV": 1.32}, {"charges": "-2/-3", "above_valence_band_eV": 5.27, "below_conduction_band_eV": 0.86}, {"charges": "-3/-4", "above_valence_band_eV": 5.66, "below_conduction_band_eV": 0.47}], "formation_energy_with_fermi_level_at_valence_band_top_eV": {"+3": -1.38, "+2": -1.68, "+1": 0.12, "0": 4.84, "-1": 9.78, "-2": 14.46, "-3": 19.73, "-4": 25.39}, "formation_energy_with_fermi_level_in_mid_gap_eV": 3.19, "growth_for_these_energies": {"favours_the_defect": "most", "chemical_potentials_from_elements_at_0_K_eV": {"Fe": 0.0}, "in_equilibrium_with": ["elemental Fe"]}, "unpaired_electrons": {"+2": 4, "+1": 3, "0": 2, "-2": 0, "-3": 1, "-4": 0}, "capture_of_a_carrier": {"charge_before": 2, "captures": "electron", "zero_phonon_line_eV": 4.33, "relaxation_energy_eV": 0.64, "mean_phonon_energy_meV": 76, "huang_rhys_factor": null, "classical_barrier_to_nonradiative_capture_eV": 5.28, "emission_peak_if_radiative_eV": 3.69, "emission_width_at_300_K_eV": 0.55}}, "bader_charges": {"method": "Bader's partition of r²SCAN's density in our DFT code, on VASP's structures and spins, in units of e. They are usually much smaller than formal charges.", "by_the_cell's_charge": {"+2": {"guest": 1.3, "nearest_neighbours": [{"element": "N", "count": 7, "mean_charge": -2.37, "in_the_perfect_crystal": -2.41}]}, "+1": {"guest": 0.8, "nearest_neighbours": [{"element": "N", "count": 7, "mean_charge": -2.4, "in_the_perfect_crystal": -2.41}]}, "0": {"guest": 0.31, "nearest_neighbours": [{"element": "Si", "count": 2, "mean_charge": 3.14, "in_the_perfect_crystal": 3.21}, {"element": "N", "count": 4, "mean_charge": -2.42, "in_the_perfect_crystal": -2.41}]}, "−2": {"guest": -0.8, "nearest_neighbours": [{"element": "Si", "count": 5, "mean_charge": 3.02, "in_the_perfect_crystal": 3.21}, {"element": "N", "count": 3, "mean_charge": -2.34, "in_the_perfect_crystal": -2.41}]}, "−3": {"guest": -0.61, "nearest_neighbours": [{"element": "Si", "count": 4, "mean_charge": 2.75, "in_the_perfect_crystal": 3.21}, {"element": "N", "count": 4, "mean_charge": -2.38, "in_the_perfect_crystal": -2.41}]}, "−4": {"guest": -0.95, "nearest_neighbours": [{"element": "Si", "count": 4, "mean_charge": 2.65, "in_the_perfect_crystal": 3.21}, {"element": "N", "count": 3, "mean_charge": -2.39, "in_the_perfect_crystal": -2.41}]}}}, "second_code": {"method": "Our DFT code repeated the stable states in r²SCAN as single points on VASP's structures and spins, with its own PAW files and its own energies of the elements. It then searched each for a lower electronic state, with the spin free and the atoms held. The structures, the band edges, any change in a larger supercell and any hydrogen-like estimate are taken from the first calculation, so those aren't checked.", "levels_above_valence_band": {"(+2/+1)": {"VASP_eV": 1.8, "dft_eV": 1.86, "difference_as_percent_of_the_gap": 1.0}, "(+1/0)": {"VASP_eV": 4.71, "dft_eV": 4.71, "difference_as_percent_of_the_gap": -0.1}, "(0/−2)": {"VASP_eV": 4.81, "dft_eV": 4.81, "difference_as_percent_of_the_gap": 0.0}, "(−2/−3)": {"VASP_eV": 5.27, "dft_eV": 5.22, "difference_as_percent_of_the_gap": -0.8}, "(−3/−4)": {"VASP_eV": 5.66, "dft_eV": 5.66, "difference_as_percent_of_the_gap": 0.0}}, "formation_energy_from_the_elements_in_mid_gap": {"VASP_eV": 3.21, "dft_eV": 3.19, "difference_as_percent": -0.7}, "search_by_charge": {"+2": "It found no state more than 0.05 eV lower.", "+1": "It found no state more than 0.05 eV lower.", "0": "It found no state more than 0.05 eV lower.", "−2": "It found no state more than 0.05 eV lower.", "−3": "It found no state more than 0.05 eV lower.", "−4": "It found no state more than 0.05 eV lower."}}, "g0w0": {"method": "Our DFT code ran G₀W₀ from r²SCAN, without spin–orbit coupling, on the host's own cell, with a k-mesh of 3×2×2, and on the defect's closed shells, with the supercell's 84 sites and one k-point. A closed shell's quasiparticle gives the level with the atoms held, and our own code corrects that for the cell's size, taking its charge as a point. VASP's energy of the relaxation that follows is added where an electron leaves, and subtracted where one arrives. A level that takes several electrons at once is the mean of its steps. These levels weren't converged in the cell's size or checked against measurements, and a d or f level can depend strongly on the functional from which G₀W₀ starts.", "host's_gap_eV": 6.94, "levels": {"(−2/−3)": {"r²SCAN's_level_as_percent_of_HSE06's_gap": 86, "G₀W₀'s_level_above_its_valence_band_eV": 5.71, "as_percent_of_its_gap": 82, "steps": [{"from_charge": -2, "to_charge": -3, "G₀W₀'s_level_with_the_atoms_held_eV": 7.49, "r²SCAN's_relaxation_energy_eV": 2.12, "change_in_a_larger_supercell_eV": 0.34}]}, "(−3/−4)": {"r²SCAN's_level_as_percent_of_HSE06's_gap": 92, "G₀W₀'s_level_above_its_valence_band_eV": 6.02, "as_percent_of_its_gap": 87, "steps": [{"from_charge": -4, "to_charge": -3, "G₀W₀'s_level_with_the_atoms_held_eV": 5.04, "r²SCAN's_relaxation_energy_eV": 0.9, "change_in_a_larger_supercell_eV": 0.09}]}}}}, "HSE06": {"method": {"name": "HSE06 supercell at one k-point, with the atoms relaxed from where r²SCAN left them after a search in PBEsol, and also from where the other hybrid did, and corrected for its size, with r²SCAN's changes of energy in a larger supercell of 168 atoms", "program": "Our DFT code, after the semilocal runs in VASP 6.6.1, with our own scripts for the search, the relaxations and the size correction", "known_error": "As it's run here, against 9 measured levels of interstitials (all in Si or Ge), this method was 0.13 eV off on average, or 12% of the gap (28% at worst), where guessing mid-gap is 26% off. Any that it didn't find in the gap (2) count as at its edge. That missed our pass mark, since it lacked over a fifth of the levels. It gave no value for 1 more. The tests of the method as it's run here weren't blind: the calculation, and our rules for which values count, were refined after results on those cases had been seen, though nothing was fitted to them."}, "values": {"host_band_gap_eV": 6.13, "stable_charges": [2, 1, -1, -3, -4], "further_charges_may_be_stable": true, "transition_levels": [{"charges": "+2/+1", "above_valence_band_eV": 1.96, "below_conduction_band_eV": 4.17}, {"charges": "+1/-1", "above_valence_band_eV": 4.94, "below_conduction_band_eV": 1.19}, {"charges": "-1/-3", "above_valence_band_eV": 5.06, "below_conduction_band_eV": 1.08}, {"charges": "-3/-4", "above_valence_band_eV": 5.87, "below_conduction_band_eV": 0.26}], "capture_of_a_carrier": {"charge_before": 2, "captures": "electron", "zero_phonon_line_eV": 4.17, "relaxation_energy_eV": 0.66, "mean_phonon_energy_meV": 79, "huang_rhys_factor": null, "classical_barrier_to_nonradiative_capture_eV": 4.62, "emission_peak_if_radiative_eV": 3.5, "emission_width_at_300_K_eV": 0.56}}}, "DD-RSH-CAM": {"method": {"name": "DD-RSH-CAM supercell at one k-point, with the atoms relaxed from where r²SCAN left them after a search in PBEsol, and also from where the other hybrid did, and corrected for its size, with r²SCAN's changes of energy in a larger supercell of 168 atoms", "program": "Our DFT code, after the semilocal runs in VASP 6.6.1, with our own scripts for the search, the relaxations and the size correction", "known_error": "As it's run here, against 9 measured levels of interstitials (all in Si or Ge), this method was 0.23 eV off on average, or 20% of the gap (54% at worst), and mostly too high, where guessing mid-gap is 26% off. Any that it didn't find in the gap (2) count as at its edge. That missed our pass mark, since it lacked over a fifth of the levels. It gave no value for 1 more. The tests of the method as it's run here weren't blind: the calculation, and our rules for which values count, were refined after results on those cases had been seen, though nothing was fitted to them."}, "values": {"host_band_gap_eV": 7.26, "stable_charges": [2, 1, -1, -3], "transition_levels": [{"charges": "+2/+1", "above_valence_band_eV": 3.45, "below_conduction_band_eV": 3.81}, {"charges": "+1/-1", "above_valence_band_eV": 5.79, "below_conduction_band_eV": 1.47}, {"charges": "-1/-3", "above_valence_band_eV": 6.35, "below_conduction_band_eV": 0.91}], "capture_of_a_carrier": {"charge_before": 2, "captures": "electron", "zero_phonon_line_eV": 3.81, "relaxation_energy_eV": 0.69, "mean_phonon_energy_meV": 81, "huang_rhys_factor": null, "classical_barrier_to_nonradiative_capture_eV": 3.53, "emission_peak_if_radiative_eV": 3.12, "emission_width_at_300_K_eV": 0.58}, "further_charges_may_be_stable": true}}}, "agreement": "The functionals r²SCAN, HSE06 and DD-RSH-CAM agree that this defect can turn positive (a donor level) or negative (an acceptor level), but not on its charges: in r²SCAN it is stable at a charge of +2, +1, 0, −2, −3 and −4; in HSE06 at +2, +1, −1, −3 and −4; in DD-RSH-CAM at +2, +1, −1 and −3. A level counts here however deep it is, and needn't dope the crystal. Further charges may be stable in each. Of the levels that can be compared, (+2/+1) differs most: r²SCAN, HSE06 and DD-RSH-CAM put it 29%, 32% and 48% of the way up their gaps, and differ by 19% of the gap. These results aren't independent: the hybrids start from r²SCAN's structures and spins, or from each other's, and try no other charge, and r²SCAN takes HSE06's band edges. At a charge of 0 their spins differ, with a net moment of 2 μB in r²SCAN, 2 μB in HSE06 and 4 μB in DD-RSH-CAM. At a charge of −1 their spins differ, with a net moment of 1 μB in r²SCAN, 3 μB in HSE06 and 3 μB in DD-RSH-CAM.", "formation_energy_from_the_elements_in_mid_gap": {"about": "The guest comes from its element at 0 K, and any atom that it replaces returns to its own, so no compound limits their chemical potentials. The Fermi level is in the middle of HSE06's gap, and each method has its own lowest charge there. The elements have r²SCAN's structures and magnetic orders in each method, but for weak moments and moves worth under 0.05 eV, and any change that r²SCAN found in a larger supercell is added in each. Unless it's noted otherwise, the r²SCAN and rev-vdW-DF2 values are VASP's, shifted by our DFT code's difference from it on single points in r²SCAN. The HSE06 value comes from the same code and supercells as its levels, with no dispersion forces. The rev-vdW-DF2 value comes from single points in VASP on r²SCAN's structures and spins, at each charge within 0.5 eV of the lowest in r²SCAN. HSE06's and rev-vdW-DF2's formation energies haven't been checked against measurements. HSE06's value rests on elemental Fe, and a hybrid is poorly suited to a magnetic metal.", "r²SCAN": {"program": "VASP, shifted towards our DFT code", "charge": 1, "energy_eV": 3.19}, "HSE06": {"program": "our DFT code", "charge": 1, "energy_eV": 2.48, "by_charge_with_fermi_level_at_valence_band_top_eV": {"+2": -2.55, "+1": -0.58, "−1": 9.3, "−3": 19.41, "−4": 25.28}}, "rev-vdW-DF2": {"program": "VASP, shifted towards our DFT code", "charge": 1, "energy_eV": 3.42}, "agreement": {"on_the_sign": "they agree", "spread_eV": 0.94, "spread_as_percent_of_the_mean_size": 31}}, "explaining_quantities": {"about": "These are for the first supercell, and the charges that came out stable, except those whose energy is only an estimate. Each functional relaxes from the last one's structure, and stops once it's predicted to gain under 8 meV more (16 in r²SCAN, after its first step), so distances may be a few hundredths of an Å off its own minimum, or still the last one's. One k-point can split bonds that should be equal, by as much as 6% for a soft centre in a narrow gap, and so a splitting of that size doesn't show a real distortion. A guest's move off its site may be false too. Orbitals are Kohn–Sham ones at the supercell's one k-point, which misses the band edges, and count from that functional's own valence-band top with no correction for the cell's charge, so they aren't transition levels. The nearest atoms needn't all be bonded.", "host_band_edges_on_r²SCAN's_structure_with_the_mean_potentials_aligned": {"r²SCAN": {"valence_band_top_eV": 0.0, "conduction_band_bottom_eV": 5.33}, "HSE06": {"valence_band_top_eV": -0.71, "conduction_band_bottom_eV": 5.42}}, "host_static_permittivity_in_r²SCAN_principal_values": [7.6, 7.8, 7.8], "r²SCAN": {"moments_and_shares": "within VASP's atomic spheres", "by_charge": {"+2": {"nearest_atoms_Å": {"N": [2.24, 2.42, 2.42, 2.43, 2.61, 2.61, 2.63]}, "largest_move_of_a_host_atom_Å": 0.18, "the_cell's_moment_μB": 4, "moment_on_the_guest_μB": 3.59, "highest_filled_orbital": {"eV": 0.35, "percent_on_the_guest": 94}, "lowest_empty_orbital": {"eV": 1.28, "percent_on_the_guest": 96}}, "+1": {"nearest_atoms_Å": {"N": [2.3, 2.3, 2.3, 2.66, 2.73, 2.73, 2.73, 2.84], "Si": [2.87, 2.87, 2.87]}, "largest_move_of_a_host_atom_Å": 0.07, "the_cell's_moment_μB": 3, "moment_on_the_guest_μB": 2.87, "highest_filled_orbital": {"eV": 2.05, "percent_on_the_guest": 95}, "lowest_empty_orbital": {"eV": 4.66, "percent_on_the_guest": 94}}, "0": {"nearest_atoms_Å": {"N": [2.11, 2.17, 2.3, 2.33], "Si": [2.29, 2.5]}, "largest_move_of_a_host_atom_Å": 0.12, "the_cell's_moment_μB": 2, "moment_on_the_guest_μB": 1.96, "highest_filled_orbital": {"eV": 3.41, "percent_on_the_guest": 94}, "lowest_empty_orbital": {"eV": 5.28, "percent_on_the_guest": 54}}, "-2": {"nearest_atoms_Å": {"N": [2.01, 2.03, 2.28], "Si": [2.15, 2.2, 2.21, 2.34, 2.45]}, "largest_move_of_a_host_atom_Å": 0.7, "the_cell's_moment_μB": 0, "highest_filled_orbital": {"eV": 2.72, "percent_on_the_guest": 88}, "lowest_empty_orbital": {"eV": 5.04, "percent_on_the_guest": 46}}, "-3": {"nearest_atoms_Å": {"N": [2.18, 2.3, 2.48, 2.6], "Si": [2.2, 2.22, 2.23, 2.48, 2.71]}, "largest_move_of_a_host_atom_Å": 1.61, "the_cell's_moment_μB": 1, "moment_on_the_guest_μB": 1.25, "highest_filled_orbital": {"eV": 2.33, "percent_on_the_guest": 86}, "lowest_empty_orbital": {"eV": 4.35, "percent_on_the_guest": 88}}, "-4": {"nearest_atoms_Å": {"Si": [2.12, 2.14, 2.22, 2.49], "N": [2.29, 2.37, 2.42]}, "largest_move_of_a_host_atom_Å": 1.61, "the_cell's_moment_μB": 0, "highest_filled_orbital": {"eV": 2.77, "percent_on_the_guest": 87}, "lowest_empty_orbital": {"eV": 5.01, "percent_on_the_guest": 58}}}}, "HSE06": {"moments_and_shares": "Hirshfeld's and Voronoi's, in our DFT code", "by_charge": {"+2": {"nearest_atoms_Å": {"N": [2.24, 2.41, 2.42, 2.43, 2.6, 2.61, 2.63]}, "largest_move_of_a_host_atom_Å": 0.2, "the_cell's_moment_μB": 4, "moment_on_the_guest_μB": 3.67, "highest_filled_orbital": {"eV": -0.18, "percent_on_the_guest": 0}, "lowest_empty_orbital": {"eV": 3.26, "percent_on_the_guest": 85}}, "+1": {"nearest_atoms_Å": {"N": [2.31, 2.31, 2.31, 2.68, 2.72, 2.72, 2.72, 2.8], "Si": [2.87, 2.87, 2.87]}, "largest_move_of_a_host_atom_Å": 0.09, "the_cell's_moment_μB": 3, "moment_on_the_guest_μB": 2.85, "highest_filled_orbital": {"eV": 1.84, "percent_on_the_guest": 86}, "lowest_empty_orbital": {"eV": 5.91, "percent_on_the_guest": 25}}, "-1": {"nearest_atoms_Å": {"N": [2.33, 2.4, 2.45, 2.47, 2.69], "Si": [2.39, 2.69, 2.75, 2.76, 2.8, 2.9, 2.9]}, "largest_move_of_a_host_atom_Å": 0.45, "the_cell's_moment_μB": 3, "moment_on_the_guest_μB": 2.84, "highest_filled_orbital": {"eV": 3.48, "percent_on_the_guest": 29}, "lowest_empty_orbital": {"eV": 6.07, "percent_on_the_guest": 14}}, "-3": {"nearest_atoms_Å": {"N": [2.15, 2.29, 2.48, 2.6], "Si": [2.2, 2.22, 2.24, 2.5, 2.69]}, "largest_move_of_a_host_atom_Å": 1.6, "the_cell's_moment_μB": 1, "moment_on_the_guest_μB": 1.33, "highest_filled_orbital": {"eV": 2.22, "percent_on_the_guest": 38}, "lowest_empty_orbital": {"eV": 5.51, "percent_on_the_guest": 22}}, "-4": {"nearest_atoms_Å": {"Si": [2.1, 2.15, 2.22, 2.51], "N": [2.26, 2.37, 2.4]}, "largest_move_of_a_host_atom_Å": 1.61, "the_cell's_moment_μB": 0, "highest_filled_orbital": {"eV": 2.61, "percent_on_the_guest": 65}, "lowest_empty_orbital": {"eV": 6.08, "percent_on_the_guest": 32}}}}, "DD-RSH-CAM": {"moments_and_shares": "Hirshfeld's and Voronoi's, in our DFT code", "by_charge": {"+2": {"nearest_atoms_Å": {"N": [2.26, 2.41, 2.42, 2.43, 2.62, 2.62, 2.64]}, "largest_move_of_a_host_atom_Å": 0.19, "the_cell's_moment_μB": 4, "moment_on_the_guest_μB": 3.77, "highest_filled_orbital": {"eV": -0.19, "percent_on_the_guest": 0}, "lowest_empty_orbital": {"eV": 5.86, "percent_on_the_guest": 71}}, "+1": {"nearest_atoms_Å": {"N": [2.33, 2.33, 2.33, 2.71, 2.71, 2.71, 2.73, 2.75], "Si": [2.86, 2.86, 2.86]}, "largest_move_of_a_host_atom_Å": 0.09, "the_cell's_moment_μB": 3, "moment_on_the_guest_μB": 2.93, "highest_filled_orbital": {"eV": 1.88, "percent_on_the_guest": 86}, "lowest_empty_orbital": {"eV": 7.07, "percent_on_the_guest": 23}}, "-1": {"nearest_atoms_Å": {"N": [2.34, 2.41, 2.51, 2.64, 2.75, 2.85], "Si": [2.46, 2.75, 2.86, 2.87, 2.91, 2.92]}, "largest_move_of_a_host_atom_Å": 0.48, "the_cell's_moment_μB": 3, "moment_on_the_guest_μB": 3.02, "highest_filled_orbital": {"eV": 3.65, "percent_on_the_guest": 25}, "lowest_empty_orbital": {"eV": 7.17, "percent_on_the_guest": 14}}, "-3": {"nearest_atoms_Å": {"N": [2.18, 2.3, 2.57, 2.58], "Si": [2.26, 2.27, 2.27, 2.55, 2.71]}, "largest_move_of_a_host_atom_Å": 1.58, "the_cell's_moment_μB": 1, "moment_on_the_guest_μB": 2.21, "highest_filled_orbital": {"eV": 2.89, "percent_on_the_guest": 29}, "lowest_empty_orbital": {"eV": 6.46, "percent_on_the_guest": 15}}}}}, "structure": {"host": {"relaxed_in": "r²SCAN", "relaxed_by": "our DFT code", "cell": {"a": 7.753, "c": 5.62}, "sites": [["Si", "6c", 0.082, 0.5124, 0], ["Si", "6c", 0.0863, 0.8328, 0.2922], ["N", "2a", 0, 0, 0.2929], ["N", "2b", "1/3", "2/3", 0.9444], ["N", "6c", 0.0034, 0.6852, 0.0387], ["N", "6c", 0.0456, 0.3902, 0.2727]], "starting_structure": "a calculated one from the Materials Project"}, "defect_in_r²SCAN": {"supercell_vectors_Å": [[3.876, -6.714, 5.62], [-7.753, 0.0, 5.62], [-3.876, -6.714, -5.62]], "the_16_nearest_atoms_from_the_guest_by_charge_Å": {"+2": [["N", 0.0, 0.0, 2.24], ["N", -1.08, -1.73, -1.29], ["N", -0.96, 1.8, -1.29], ["N", 2.05, -0.08, -1.29], ["N", -2.6, 0.08, 0.16], ["N", 1.38, 2.21, 0.18], ["N", 1.22, -2.32, 0.17], ["Si", -0.23, 2.85, -0.06], ["Si", -2.35, -1.64, -0.05], ["Si", 2.59, -1.24, -0.06], ["Si", 2.24, 1.68, -1.24], ["Si", -2.59, 1.1, -1.25], ["Si", 0.34, -2.8, -1.25], ["N", -1.03, 2.55, 1.46], ["N", 2.73, -0.4, 1.46], ["N", -1.71, -2.19, 1.47]], "+1": [["N", -1.14, -1.82, -0.84], ["N", -1.01, 1.9, -0.84], ["N", 2.15, -0.07, -0.84], ["N", 0.0, 0.0, -2.66], ["N", -2.65, 0.1, 0.63], ["N", 1.41, 2.25, 0.63], ["N", 1.24, -2.34, 0.63], ["N", 0.0, 0.0, 2.84], ["Si", -2.33, -1.61, 0.43], ["Si", 2.56, -1.22, 0.43], ["Si", -0.23, 2.83, 0.43], ["Si", -2.58, 1.11, -0.77], ["Si", 0.33, -2.79, -0.77], ["Si", 2.25, 1.69, -0.77], ["Si", -1.37, -1.03, -2.41], ["Si", -0.21, 1.71, -2.41]], "0": [["N", 0.22, -0.9, 1.89], ["N", 1.5, 1.52, -0.38], ["Si", -2.11, 0.69, -0.57], ["N", -1.58, 1.33, 1.0], ["N", -0.95, 0.98, -1.88], ["Si", -1.17, 0.16, 2.21], ["Si", 0.52, 1.91, -1.76], ["N", -2.55, -1.0, -0.39], ["Si", 2.76, 0.32, -0.58], ["Si", 1.79, -0.21, 2.21], ["Si", 1.53, 2.49, 1.07], ["N", 2.96, -0.48, 0.95], ["N", 2.41, -0.8, -1.86], ["N", 1.45, 1.48, 2.46], ["Si", -0.01, -2.6, 2.23], ["N", -0.83, -2.81, -1.86]], "-2": [["N", -1.3, 1.24, -0.92], ["N", 0.72, -1.8, 0.6], ["Si", 1.16, -0.54, 1.72], ["Si", 1.11, -1.5, -1.15], ["Si", -1.11, -1.87, 0.41], ["N", 1.32, 1.25, 1.37], ["Si", -2.19, 0.65, 0.52], ["Si", -1.11, 0.03, -2.19], ["N", -1.37, 1.25, 1.96], ["N", 0.35, -0.77, -2.6], ["Si", -0.02, 2.31, 1.68], ["N", -2.67, -1.0, 0.51], ["N", 2.82, -1.03, -0.98], ["Si", -0.94, 2.91, -1.15], ["N", 0.34, -0.63, 3.27], ["N", -1.28, -3.08, -0.93]], "-3": [["N", 1.46, -1.46, 0.69], ["Si", 1.08, 1.8, 0.63], ["Si", 1.06, 0.73, -1.81], ["Si", -1.47, 1.52, -0.69], ["N", -1.19, -1.08, 1.64], ["N", 0.25, 1.12, 2.19], ["Si", -1.41, 0.67, 1.93], ["N", 0.98, -1.17, -2.1], ["Si", 0.37, -1.76, 2.03], ["Si", 1.3, -2.31, -0.87], ["N", 1.22, 2.33, -1.05], ["N", -2.43, 1.49, 0.82], ["Si", 2.94, -0.47, 0.76], ["N", 2.73, 1.21, 0.89], ["N", -2.38, 0.92, -2.11], ["N", 0.03, -3.47, -0.6]], "-4": [["Si", 1.1, 0.84, -1.61], ["Si", -1.39, 1.54, -0.53], ["Si", 1.04, 1.76, 0.87], ["N", 1.55, -1.42, 0.91], ["N", -1.1, -1.02, 1.83], ["N", 1.01, -1.15, -1.87], ["Si", -1.21, 0.76, 2.04], ["Si", 1.36, -2.26, -0.65], ["Si", 0.44, -1.69, 2.23], ["N", 1.3, 2.4, -0.82], ["N", 0.33, 1.33, 2.58], ["N", -2.36, 1.54, 0.99], ["Si", 3.01, -0.41, 0.96], ["N", 2.76, 1.24, 1.09], ["N", -2.36, 1.0, -1.95], ["N", 0.23, 1.22, -3.19]]}}}, "notes": {"on all the methods": ["Charges from +4 to −4 were calculated, in a supercell of 84 atoms whose images lie 9.6 Å apart. There, at one mean-value k-point, away from Γ, VASP relaxed 183 defect structures with PBEsol, and then, with r²SCAN, the best at each charge that the defect held. A relaxation stops, often at its first step in the second functional, once it is predicted to gain under 4 meV more in the first or 8 meV in the second (16 after its first step), and that gain is counted. One that runs out of steps may have up to 50 meV left. The size correction (after Kumagai and Oba) uses a static permittivity of 7.6 to 7.8 by axis. Of the structures in PBEsol, 88 began from random places, at charges of +3, +2, +1, 0, −1, −2, −3 and −4. Where PBEsol left other forms near the best there, the lowest few were relaxed in r²SCAN too. Last, nine in PBEsol began from the best structure of a nearby charge. That stage, with its finds carried to nearby charges, lowered the first supercell's own state by 0.13 eV at 0, 0.08 eV at −1, 1.30 eV at −3 and 1.54 eV at −4. Since the first supercell's size can decide between close structures, one more of them, at a charge of +1, was relaxed in r²SCAN in a larger one too. No clearly lower state came of that.", "Only its likeliest places and some random ones were calculated, so a lower one may have been missed.", "A guest that takes a host atom's site, and leaves that atom between the others, can count as this defect too, but the search often misses such forms. The values aren't compared with those of the two as separate defects, which may cost less.", "Only the nearest neighbours are listed, so longer bonds may be left out.", "Every value leaves out spin–orbit coupling, which in r²SCAN hardly changes the host's gap.", "The host was relaxed with its symmetry kept. On a coarser k-mesh that both codes took, VASP's gap with the supercell's PAW files differs from our DFT code's in HSE06 by +0.006 eV (+0.1%), and in DD-RSH-CAM by +0.043 eV (+0.6%). The conduction-band bottom is set by our DFT code's gap, so depths below it from VASP's cells would change by as much against VASP's own.", "DD-RSH-CAM's share of exact exchange comes from the electronic permittivity in r²SCAN, and wasn't made self-consistent. Fitted to the screening in the random-phase approximation on r²SCAN's bands, its inverse range is 1.46 Å⁻¹.", "The search can still miss a lower structure. In 91 settled defects of a random sample, twelve further random starting structures at each charge that they held lowered the least energy at some Fermi level by over 0.1 eV in 11, in r²SCAN's first supercell. The median of those falls was 0.4 eV (17% of the gap), and the largest 1.9 eV. Counting unstable charges too, 27 of 424 states fell by over 0.1 eV. This record's values include no such further random structures.", "At a charge of 0 and −1, the stage with random starts replaced the search's earlier state, for a gain of under 0.5 eV. That earlier state didn't go on to any larger supercell or hybrid, where it could be the lower. ", "To scale any error here, 0.1 eV is 1.6% of this crystal's gap in HSE06. The tests and other runs of ours that the methods' notes cite mostly used earlier builds of the programs."], "on r²SCAN": ["At a charge of +4, HSE06's search found another spin lower, by up to 3.32 eV. That may not have been run or counted in r²SCAN, so its energy there may be too high, and a level wrong or missing.", "Aligned by the mean electrostatic potential, HSE06's valence-band top lies 0.71 eV below r²SCAN's, and its conduction-band bottom 0.09 eV above r²SCAN's, whose gap is 5.33 eV with the supercell's settings. Unless it is said below, a deep level stays put while those edges move, so its depth changes by that edge's shift.", "With r²SCAN, VASP also relaxed the states that are stable or nearly so in a larger supercell, of 168 atoms whose images lie 13.4 Å apart, and corrected them likewise. That changed their energies by 0.00 eV at +2, −0.01 eV at +1, +0.01 eV at 0, −0.04 eV at −1, −0.04 eV at −2, +0.30 eV at −3 and +0.38 eV at −4. The results include those changes, while the structures and the relaxation that follows a capture are the first cell's. Any other charge takes the change of the nearest one that was repeated. Counting from the valence-band top, the first cell alone gave (+2/+1) at 1.82 eV; (+1/0) at 4.70 eV; (0/−2) at 4.83 eV; (−2/−3) at 4.94 eV; (−3/−4) at 5.57 eV. A still larger cell might move (−2/−3) by up to as much again, either way.", "The level (0/−2) takes more than one electron at once (negative U), and there the charge −1 lies 0.13 eV higher.", "At a charge of +2, with four unpaired electrons and 93% of the atoms' spin on one Fe, it has 7 N at 2.24 to 2.63 Å. At a charge of +1, with three unpaired electrons and 96% of the atoms' spin on one Fe, it has 7 N at 2.30 to 2.73 Å. At a charge of 0, with two unpaired electrons and 95% of the atoms' spin on one Fe, it has 4 N at 2.11 to 2.33 Å and 2 Si at 2.29 to 2.50 Å. At a charge of −2, it has 3 N at 2.01 to 2.28 Å and 5 Si at 2.15 to 2.45 Å. At a charge of −3, with one unpaired electron and 85% of the atoms' spin on one Fe, it has 4 N at 2.18 to 2.60 Å and 4 Si at 2.20 to 2.48 Å, and one N atom has moved 1.6 Å away from it.", "At a charge of +2 the defect can capture an electron from the conduction-band bottom, which frees 4.33 eV. The atoms then move, by 3.7 amu^½ Å in mass-weighted distance, and give 0.64 eV to phonons, so the emission peaks at 3.69 eV. Of that relaxation, 0.23 eV is the correction for the cell's size, mostly for the ions' polarisation beyond it. The motion and its forces are only those within the cell. By the forces that set off that motion, the phonons' mean energy is 76 meV. That makes the band 0.52 eV wide at half its height in the cold, and 0.55 eV at 300 K. The two states' parabolas cross 5.3 eV up, which is the classical barrier to capture without light. Any error in HSE06's gap passes into these energies. Stiff modes rule the phonons' mean energy, and far softer ones the atoms' motion, so that Huang–Rhys factor can't be trusted. This isn't the light of a transition within Fe's own d or f shells, which wasn't calculated. The electron is taken from its band's edge, though by this method it first traps itself in this crystal, by 0.35 eV, which would lower the zero-phonon line by as much. In our tests of an earlier version of this method in GaN, emission peaks were 0.15 to 0.9 eV too low, or 4 to 26% of its gap.", "Where Fe has a partly filled d or f shell, its levels are less sure, since r²SCAN misplaces such a shell. The search stops at a charge of −4, though the defect may have room for more electrons. So a level may be missing, and the formation energy too high where the Fermi level is high.", "No formation energy is given at a charge of +4, where the spin that lay lowest in PBEsol had some of its charge in a band, so that the one that was kept may be an excited state.", "With the Fermi level less than 0.84 eV above the valence-band top its energy is below zero, so it would form until it had pushed the Fermi level back.", "The size correction reaches 2.7 eV in the first supercell, so the energy at a charge of +3 and −4 is less sure. By this method, the last electron at a charge of −4 is bound hardly more deeply, if at all, than one that traps itself in the perfect crystal, which gains 0.35 eV with its self-interaction avoided. So it may belong or pass to the host, and that charge may not be stable. Its structure at a charge of −4 isn't described here, and may differ by bonds that are broken or made. HSE06 often makes so wide a gap too narrow, by a few tenths of an eV or, in the widest, by over 2 eV, so levels may lie further from one edge or both than is given, and one just inside the true gap may be missed. The edges' error also passes into the formation energies of charged states, and of those with a shallow or localised carrier.", "The chemical potentials rest on energies at 0 K in r²SCAN, by our DFT code, of the elements, the host and any competing phases, each relaxed within its symmetry and searched for lower magnetic states in small cells. Those phases were picked from lists of known and predicted crystals by earlier calculations and learned potentials' estimates, so one may have been missed. Unmeasured cells that seem to be only the host with a little of the guest weren't counted."], "on HSE06": ["Our DFT code then relaxed the perfect cell and 15 of the defect's structures in HSE06, on the same lattice. The perfect cell's atoms moved by up to 0.01 Å, which gained 0.01 eV, and the defect's structures were given the same moves beforehand. The valence-band top and the gap of 6.13 eV are HSE06's by our DFT code for the crystal's own cell, whose atoms were relaxed likewise, but on a k-mesh and with its symmetry kept. That hardly changed the gap.", "At each structure's end our DFT code searched for a lower electronic state, with the net spin free. The atoms were held in that search, so it can miss a state that is lower only once they have moved. At a charge of +4 the state that counts is that search's, with six unpaired electrons, and lies 3.32 eV below the state with no net spin from which the search began, which is part of its gain on relaxing.", "At a charge of −1 the defect was also relaxed from the structure and spin that it has in DD-RSH-CAM, which gave no clearly lower state that it holds tightly. At a charge of 0 the defect was also relaxed from the structure and spin that it has in DD-RSH-CAM, which gave no clearly lower state that it holds tightly. At a charge of −4 the defect was also relaxed from the structure and spin that it has in DD-RSH-CAM, which gave no clearly lower state that it holds tightly.", "With r²SCAN, VASP also relaxed the states that are stable or nearly so in a larger supercell, of 168 atoms whose images lie 13.4 Å apart, and corrected them likewise. That changed their energies by 0.00 eV at +2, −0.01 eV at +1, +0.01 eV at 0, −0.04 eV at −1, −0.04 eV at −2, +0.30 eV at −3 and +0.38 eV at −4. HSE06 wasn't run in that cell, and its energies at those charges are given the same changes. A still larger cell might move a level by up to as much again, either way. Any other charge takes the change of the nearest one that was repeated.", "As the Fermi level rises through the gap, the defect's charge goes from +2 to +1, then −1, then −3, then −4. (+2/+1) lies 1.96 eV above the valence-band top and 4.17 eV below the conduction-band bottom. (+1/−1) lies 4.94 eV above the valence-band top and 1.19 eV below the conduction-band bottom. It takes more than one electron at once (negative U), and there the charge 0 lies 0.15 eV higher. (−1/−3) lies 5.06 eV above the valence-band top and 1.08 eV below the conduction-band bottom. It takes more than one electron at once (negative U), and there the charge −2 lies 0.20 eV higher. (−3/−4) lies 5.87 eV above the valence-band top and 0.26 eV below the conduction-band bottom.", "Counting from the valence-band top, the study from r²SCAN's energies, in the same gap, has (+2/+1) at 1.80 eV; (+1/0) at 4.72 eV; (0/−2) at 4.81 eV; (−2/−3) at 5.27 eV; (−3/−4) at 5.66 eV.", "At a charge of +2, with four unpaired electrons and 92% of the atoms' spin on one Fe, it has 7 N at 2.24 to 2.63 Å. At a charge of +1, with three unpaired electrons and 95% of the atoms' spin on one Fe, it has 8 N at 2.31 to 2.80 Å. At a charge of −1, with three unpaired electrons and 90% of the atoms' spin on one Fe, it has 5 N at 2.33 to 2.69 Å and 5 Si at 2.39 to 2.80 Å. At a charge of −3, with one unpaired electron and 77% of the atoms' spin on one Fe, it has 4 N at 2.15 to 2.60 Å and 4 Si at 2.20 to 2.50 Å, and one N atom has moved 1.6 Å away from it. At a charge of −4, it has 4 Si at 2.10 to 2.51 Å and 3 N at 2.26 to 2.40 Å, and one N atom has moved 1.6 Å away from it.", "At a charge of −2 it can rearrange, but the best such structure that was found misses being stable by 0.20 eV where it comes nearest: it has 3 N at 2.00 to 2.26 Å and 4 Si at 2.16 to 2.34 Å.", "The defect's own relaxation in HSE06 gained 3.47 eV at +4, 0.03 eV at +3, 0.01 eV at +2, 0.01 eV at +1, 0.01 eV at 0, 0.07 eV at −1, 0.02 eV at −2, 0.02 eV at −3 and 0.02 eV at −4.", "At a charge of +2 the defect can capture an electron from the conduction-band bottom, which frees 4.17 eV. The atoms then move, by 3.5 amu^½ Å in mass-weighted distance, and give 0.66 eV to phonons, so the emission peaks at 3.50 eV. Of that relaxation, 0.24 eV is the correction for the cell's size, mostly for the ions' polarisation beyond it. The motion and its forces are only those within the cell. By the forces that set off that motion, the phonons' mean energy is 79 meV. That makes the band 0.54 eV wide at half its height in the cold, and 0.56 eV at 300 K. The two states' parabolas cross 4.6 eV up, which is the classical barrier to capture without light. Any error in HSE06's gap passes into these energies. Stiff modes rule the phonons' mean energy, and far softer ones the atoms' motion, so that Huang–Rhys factor can't be trusted. This isn't the light of a transition within Fe's own d or f shells, which wasn't calculated. This hybrid's light, as it's calculated here, wasn't checked against measurement.", "Where Fe has a partly filled d or f shell, its levels are less sure, since its starting structures and spins come from semilocal functionals, and a hybrid too can misplace such a shell. That near the conduction-band bottom, and at so high a charge, (−3/−4) may not lie in the gap at all, given the error of the correction for the cell's size. The search stops at a charge of −4, though the defect may have room for more electrons. So a level may be missing where the Fermi level is high.", "In the study in r²SCAN, the last electron at a charge of −4 is bound hardly more deeply, if at all, than one that traps itself in the perfect crystal, which gains 0.35 eV with its self-interaction avoided. So it may belong or pass to the host, and that charge may not be stable. HSE06 often makes so wide a gap too narrow, by a few tenths of an eV or, in the widest, by over 2 eV, so levels may lie further from one edge or both than is given, and one just inside the true gap may be missed."], "on DD-RSH-CAM": ["Our DFT code then relaxed the perfect cell and 16 of the defect's structures in DD-RSH-CAM, on the same lattice. The perfect cell's atoms moved by up to 0.02 Å, which gained 0.04 eV, and the defect's structures were given the same moves beforehand. The valence-band top and the gap of 7.26 eV are DD-RSH-CAM's by our DFT code for the crystal's own cell, whose atoms were relaxed likewise, but on a k-mesh and with its symmetry kept. That widened the gap by 0.02 eV. DD-RSH-CAM's share of exact exchange falls from 100% at short range to 25% at long range, which is the inverse of the crystal's electronic permittivity, and is half way between at 0.3 Å.", "At each structure's end our DFT code searched for a lower electronic state, with the net spin free. The atoms were held in that search, so it can miss a state that is lower only once they have moved. At a charge of +4 the state that counts is that search's, with six unpaired electrons, and lies 5.11 eV below the state with no net spin from which the search began, which is part of its gain on relaxing. At a charge of 0 the state that counts is that search's, with four unpaired electrons, and lies 0.20 eV below the state with two unpaired electrons from which the search began, which is part of its gain on relaxing. At a charge of −2 the state that counts is that search's, with opposed moments and no net spin, and lies 0.26 eV below the state with no net spin from which the search began, which is part of its gain on relaxing. At a charge of −4 the state that counts is that search's, with opposed moments and no net spin, and lies 0.19 eV below the state with no net spin from which the search began, which is part of its gain on relaxing.", "At a charge of 0 the defect was also relaxed from the structure and spin that it has in HSE06, which gave no clearly lower state that it holds tightly. At a charge of −1 the defect was also relaxed from the structure and spin that it has in HSE06, which gave no clearly lower state that it holds tightly. At a charge of −2 the defect was also relaxed from the structure and spin that it has in HSE06, which gave no clearly lower state that it holds tightly. At a charge of −4 the defect was also relaxed from the structure and spin that it has in HSE06, which gave no clearly lower state that it holds tightly.", "With r²SCAN, VASP also relaxed the states that are stable or nearly so in a larger supercell, of 168 atoms whose images lie 13.4 Å apart, and corrected them likewise. That changed their energies by 0.00 eV at +2, −0.01 eV at +1, +0.01 eV at 0, −0.04 eV at −1, −0.04 eV at −2, +0.30 eV at −3 and +0.38 eV at −4. DD-RSH-CAM wasn't run in that cell, and its energies at those charges are given the same changes. A still larger cell might move a level by up to as much again, either way. Any other charge takes the change of the nearest one that was repeated.", "As the Fermi level rises through the gap, the defect's charge goes from +2 to +1, then −1, then −3. (+2/+1) lies 3.45 eV above the valence-band top and 3.81 eV below the conduction-band bottom. (+1/−1) lies 5.79 eV above the valence-band top and 1.47 eV below the conduction-band bottom. It takes more than one electron at once (negative U), and there the charge 0 lies 0.14 eV higher. (−1/−3) lies 6.35 eV above the valence-band top and 0.91 eV below the conduction-band bottom. It takes more than one electron at once (negative U), and there the charge −2 lies 1.61 eV higher.", "Counting from the valence-band top, the study from r²SCAN's energies, in HSE06's gap of 6.1 eV, has (+2/+1) at 1.80 eV; (+1/0) at 4.72 eV; (0/−2) at 4.81 eV; (−2/−3) at 5.27 eV; (−3/−4) at 5.66 eV. That puts (+2/+1) 4.33 eV, (+1/0) 1.42 eV, (0/−2) 1.32 eV, (−2/−3) 0.86 eV and (−3/−4) 0.47 eV below HSE06's conduction-band bottom.", "At a charge of +2, with four unpaired electrons and 94% of the atoms' spin on one Fe, it has 7 N at 2.26 to 2.64 Å. At a charge of +1, with three unpaired electrons and 96% of the atoms' spin on one Fe, it has 8 N at 2.33 to 2.75 Å. At a charge of −1, with three unpaired electrons and 92% of the atoms' spin on one Fe, it has 6 N at 2.34 to 2.85 Å and 2 Si at 2.46 to 2.75 Å. At a charge of −3, with one unpaired electron and 64% of the atoms' spin on one Fe, it has 4 N at 2.18 to 2.58 Å and 4 Si at 2.26 to 2.55 Å, and one N atom has moved 1.6 Å away from it.", "The defect's own relaxation in DD-RSH-CAM gained 5.84 eV at +4, 0.07 eV at +3, 0.02 eV at +2, 0.03 eV at +1, 0.93 eV at 0, 0.19 eV at −1, 0.38 eV at −2, 0.14 eV at −3 and 0.30 eV at −4.", "At a charge of +2 the defect can capture an electron from the conduction-band bottom, which frees 3.81 eV. The atoms then move, by 3.1 amu^½ Å in mass-weighted distance, and give 0.69 eV to phonons, so the emission peaks at 3.12 eV. Of that relaxation, 0.24 eV is the correction for the cell's size, mostly for the ions' polarisation beyond it. The motion and its forces are only those within the cell. By the forces that set off that motion, the phonons' mean energy is 81 meV. That makes the band 0.56 eV wide at half its height in the cold, and 0.58 eV at 300 K. The two states' parabolas cross 3.5 eV up, which is the classical barrier to capture without light. Any error in DD-RSH-CAM's gap passes into these energies. Stiff modes rule the phonons' mean energy, and far softer ones the atoms' motion, so that Huang–Rhys factor can't be trusted. This isn't the light of a transition within Fe's own d or f shells, which wasn't calculated. This hybrid's light, as it's calculated here, wasn't checked against measurement.", "Where Fe has a partly filled d or f shell, its levels are less sure, since its starting structures and spins come from semilocal functionals, and a hybrid too can misplace such a shell.", "The search was cut short on the side of more negative charges, so one that isn't counted may be stable near the conduction band."]}, "run_times": ["HSE06 single point, with a search for lower states, in our DFT code, 2 runs (84 to 85 atoms): 182 to 388 s each on 8 vCPUs (AMD EPYC, Intel Xeon).", "HSE06 relaxation, with a search for lower states, in our DFT code, 16 runs (84 to 85 atoms): 106 to 3,628 s each on 8 vCPUs (AMD EPYC, Intel Xeon).", "HSE06 band edges of the host in our DFT code (28 atoms): 16 s on 16 vCPUs (AMD EPYC).", "HSE06 relaxation of the host's own cell in our DFT code (28 atoms): 45 s on 8 vCPUs (AMD EPYC).", "HSE06 band edges of the host in our DFT code (28 atoms): 135 s on 8 vCPUs (Intel Xeon).", "DD-RSH-CAM single point, with a search for lower states, in our DFT code, 2 runs (84 to 85 atoms): 237 to 883 s each on 8 vCPUs (AMD EPYC, Intel Xeon).", "DD-RSH-CAM relaxation, with a search for lower states, in our DFT code, 17 runs (84 to 85 atoms): 117 to 7,849 s each on 8 vCPUs (AMD EPYC, Intel Xeon).", "DD-RSH-CAM band edges of the host in our DFT code (28 atoms): 34 s on 16 vCPUs (AMD EPYC).", "DD-RSH-CAM relaxation of the host's own cell in our DFT code (28 atoms): 90 s on 8 vCPUs (AMD EPYC).", "DD-RSH-CAM band edges of the host in our DFT code (28 atoms): 92 s on 8 vCPUs (AMD EPYC).", "HSE06 single point of a reference in our DFT code (1 atoms): 76 s on 8 vCPUs (AMD EPYC).", "r²SCAN single point, with a search for lower states, in our DFT code, 7 runs (84 to 85 atoms): 33 to 239 s each on 8 vCPUs (AMD EPYC, Intel Xeon).", "r²SCAN single point of a reference in our DFT code (1 atoms): 4 s on 8 vCPUs (AMD EPYC).", "G₀W₀ of the host in our DFT code (28 atoms): 11 s on 16 vCPUs (AMD EPYC).", "G₀W₀ of a doped supercell in our DFT code, 2 runs (85 atoms): 82 to 87 s each on 16 vCPUs (Intel Xeon)."]}